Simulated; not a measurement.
{"formula": "Sc4Co3Au", "space_group": "P4/mmm", "property": "Mössbauer parameters", "of": {"nucleus": "197Au"}, "method": {"name": "r²SCAN", "program": "dft", "known_error": "Those of linear gold(I) were 11 to 38% too small, and those of square-planar gold(III) up to 1.9 mm/s off, most of all where the measured one is near zero. These runs use the DFT code's usual PAW data, as the ground state did."}, "notes": ["The hyperfine field rests on the calculated magnetic order, leaves out its orbital and dipolar parts, which can be as large, and isn't given as a value. It has hardly been tested at this nucleus, and may be several times off.", "Spin–orbit coupling is left out, which can move the gradients at and beside Au. In our tests it moved some heavy elements' by next to nothing, and Bi's in Bi₂Se₃ by over half.", "The gradients are those of the magnetic state, whose order, uneven filling of the orbitals or slight distortion can give a site a gradient or an asymmetry that the structure's symmetry forbids.", "The line was fitted to shifts from −1.47 to +2.45 mm/s, so one outside that range may be further off.", "The remaining notes are on the crystal's structure and ground state.", "r²SCAN puts the magnetic metals Cr, Fe and Co too low in energy beside many of their compounds, so one that has been made can seem unstable, most of all where that element is among its competing phases.", "r²SCAN can give a metal moments that are too large, or that the real one lacks, and can choose the wrong order."], "caution": "The crystal's structure or ground state is in some doubt; see the notes after the results.", "values": {"sites": {"Au": {"isomer_shift_mm_per_s": null, "quadrupole_splitting_mm_per_s": -2.5, "Vzz_1e21_V_per_m2": -23.6, "asymmetry": 0, "Vzz_axis": "along c", "contact_hyperfine_field_T": null}}}, "structure": {"cell": {"a": 3.179, "c": 13.097}, "sites": [["Sc", "2g", 0, 0, 0.1189], ["Sc", "2g", 0, 0, 0.3569], ["Co", "1c", 0.5, 0.5, 0], ["Co", "2h", 0.5, 0.5, 0.2434], ["Au", "1d", 0.5, 0.5, 0.5]], "relaxed_in": "r²SCAN", "starting_structure": "a guess, made by putting other elements into another crystal's structure, and relaxing or resizing it with learned potentials"}, "ground_state": {"method": "r²SCAN", "program": "dft", "energy_above_hull_meV_per_atom": 2, "magnetic_order": "antiferromagnetic", "kind_of_order_is_decided_in_this_method": false}, "notes_on_the_results": {"notes": ["The parameters are for atoms at rest. Velocities are for the γ ray of 77.3 keV. The splitting has the sign of eQVzz, for the ground level's tabulated quadrupole moment Q of +547 mb (Stone, IAEA, INDC(NDS)-0833, 2021).", "At Au the isomer shift comes out as +5.79 mm/s.", "At Au the calculation gives a contact hyperfine field of zero.", "By Löwdin's projections in the DFT code, Au's d orbitals hold 9.61 electrons, and dxy + dx²−y² − (dxz + dyz)/2 − dz² is +0.03, with z along the axis of Vzz. These counts move charge from anions to cations, so they compare only between sites with like neighbours, and to about 0.03 electron. A positive imbalance makes Vzz more positive, but uneven p orbitals, which aren't counted, often outweigh it.", "The isomer shift is against a source in Pt, from the density at the nucleus by a straight line that is fitted to the measured shifts of 12 sites. It misses those by nearly a fifth of their range, so the shift isn't given as a value.", "The remaining notes are on the crystal's structure and ground state.", "The magnetic order is undecided, since the lowest states are too close to rank with confidence.", "Against the structure on which the magnetic orders were first compared, the lowest one's relaxation strains the crystal by up to 1.9%."]}, "run_times": {"this_property": ["r²SCAN single point with electric field gradients (16 atoms, 784 k-points, spin-polarised): 84 s on 16 vCPUs (Intel Xeon).", "r²SCAN single point with electric field gradients on a coarser k-mesh as a check (16 atoms, 324 k-points, spin-polarised): 1.8 min on 4 vCPUs (Intel Xeon).", "r²SCAN single point (16 atoms, 338 k-points, spin-polarised): 42 s on 16 vCPUs (AMD EPYC).", "Together these used 41 vCPU-minutes."]}}